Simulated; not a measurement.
{"formula": "La4Ni3O8", "space_group": "I4/mmm", "property": "magnetic ground state among collinear orders", "method": {"name": "r²SCAN+U (U = 2.4 eV on Ni)", "program": "dft", "known_error": "On oxides and halides with a U in our tests, it told rightly whether a magnet has a net moment or is an antiferromagnet in 158 of 184, missed measured ordered moments by 0.3 μB on average, and gave an order to 10 of 11 that really have none. Its competing phases and elements may have used any of our builds. Put on one zero, their energies agreed within 0.13 meV per atom in nine of ten, but about one magnetic run in fifty ended in another state."}, "notes": ["The moments are spins alone, and a site's is that within a sphere whose radius is about 0.4 of its atom's shortest bond.", "A label such as Ni1 counts that element's sites, in the structure's order.", "In our tests on oxides, the gap in r²SCAN with a U missed measured ones by 0.5 eV on average, and was about as often too wide as too narrow."], "caution": "Some of these results are doubtful; see the notes after them.", "values": {"magnetic_order": "antiferromagnetic", "kind_of_order_is_decided_in_this_method": true, "net_moment_μB_per_formula_unit": 0.0, "site_moments_μB": {"Ni1": [1.39, -1.39], "Ni2": [1.25, -1.25]}, "list_of_orders": [{"order": "the ground state's order (spins opposed in none of the Ni1–Ni2 pairs at 3.07 Å, all of the Ni1–Ni1 pairs at 4.03 Å, all of the Ni2–Ni2 pairs at 4.03 Å and half at 7.27 Å)", "energy_meV_per_magnetic_atom": -70}, {"order": "parallel spins", "energy_meV_per_magnetic_atom": 0}, {"order": "spins opposed in all of the Ni1–Ni2 pairs at 3.07 Å, none of the Ni1–Ni1 pairs at 4.03 Å, none of the Ni2–Ni2 pairs at 4.03 Å and none at 7.27 Å (0.8 μB on Ni)", "energy_meV_per_magnetic_atom": 44}]}, "structure": {"cell": {"a": 4.026, "c": 25.648}, "sites": [["La", "4e", 0, 0, 0.2993], ["La", "4e", 0, 0, 0.4339], ["Ni", "2a", 0, 0, 0], ["Ni", "4e", 0, 0, 0.1196], ["O", "4c", 0, 0.5, 0], ["O", "4d", 0, 0.5, 0.25], ["O", "8g", 0, 0.5, 0.1252]], "relaxed_in": "r²SCAN+U (U = 2.4 eV on Ni)", "starting_structure": "a measured one from the Crystallography Open Database"}, "measured": ["The measured magnetic order is antiferromagnetic, with commensurate spin and charge stripes, at 2.2 K, by muon spin rotation, on a polycrystal (Bernal et al., arXiv:1903.11706, 2019).", "A real order can be non-collinear, or repeat over a longer distance than any of the few arrangements that are calculated."], "ground_state": {"method": "r²SCAN+U", "program": "dft", "energy_above_hull_meV_per_atom": 122}, "notes_on_the_results": {"notes": ["By their coarse meshes of k-points, the list's energies can be several meV off.", "The lowest calculated mixture of competing phases rests on the fitted energy of Ni, with which that metal's compounds are usually off by 0.1 eV for each of its atoms, and seldom by over 0.3. Alloys and other metal-rich compounds of Ni are left out in r²SCAN+U, and one of them might lower the mixture.", "Spins are parallel out to 3.07 Å, and opposed in all of the Ni1–Ni1 pairs at 4.03 Å and in all of the Ni2–Ni2 pairs at 4.03 Å. The spins form alternating (110) layers, 2.8 Å apart. The pairs that O bridges at over 140° are Ni–O–Ni at 4.03 Å (172 to 180°), all opposed.", "This is the lowest state found from 26 collinear starts. The list's distances and energies, per Ni, are from rougher runs with fewer k-points, on one structure close to the final one. With the two compared states relaxed and with the full k-points, this state lies 64 meV per Ni below parallel spins. The list leaves out further states, from +46 up. In the list, the states at 0 and +44 are metals.", "The electrons with a U may settle in several states, and this is the lowest that a search found in this cell. A run that starts from free atoms' orbitals, with high parallel spins, ends instead in a metal. That lies 4 meV per atom above the lowest state that a search of the orbitals finds, with both on a starting guess that a learned potential had relaxed and DFT hadn't."]}}